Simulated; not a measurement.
{"formula": "CsKSnS3", "space_group": "C2/m", "property": "Mössbauer parameters", "of": {"nucleus": "119Sn"}, "method": {"name": "r²SCAN+rVV10", "program": "dft", "known_error": "In our tests its isomer shifts missed 27 measured ones by 0.12 mm/s on average, and its splittings were typically a quarter off, and too large for tin(II)."}, "notes": ["The parameters are for atoms at rest. Velocities are for the γ ray of 23.87 keV. The splitting has the sign of eQVzz, for the excited level's tabulated quadrupole moment Q of −132 mb (Stone, IAEA, INDC(NDS)-0833, 2021).", "The isomer shift is against CaSnO₃ or SnO₂, from the density at the nucleus by a straight line that is fitted to the measured shifts of 27 sites. How well it ranks similar crystals hasn't been tested.", "Spin–orbit coupling is left out, which can move the gradients at and beside Sn. In our tests it moved some heavy elements' by next to nothing, and Bi's in Bi₂Se₃ by over half.", "Where the asymmetry is near 1, the signs and Vzz's axis say little.", "The remaining notes are on the crystal's structure and ground state.", "The gap in r²SCAN+rVV10 is typically 20 to 30% too narrow, by our tests."], "values": {"sites": {"Sn": {"isomer_shift_mm_per_s": 1.29, "quadrupole_splitting_mm_per_s": 1.37, "Vzz_1e21_V_per_m2": -14.5, "asymmetry": 0.93, "Vzz_axis": "at 28° to its shortest bond (to S)"}}}, "structure": {"cell": {"a": 13.973, "b": 7.023, "c": 10.034, "beta": 127.78}, "sites": [["Cs", "4i", 0.1901, 0, 0.8191], ["K", "4i", 0.4192, 0, 0.6384], ["Sn", "4i", 0.1317, 0, 0.1997], ["S", "4g", 0, 0.2575, 0], ["S", "4i", 0.1295, 0, 0.4302], ["S", "4i", 0.3195, 0, 0.2527]], "relaxed_in": "r²SCAN+rVV10", "starting_structure": "a calculated one from the Open Quantum Materials Database"}, "ground_state": {"method": "r²SCAN+rVV10", "program": "dft", "energy_above_hull_meV_per_atom": 0, "magnetic_order": "none"}, "notes_on_the_results": {"notes": ["By Löwdin's projections, Sn's valence shell holds 1.14 s and 2.02 p electrons, of which the p orbital along the axis of Vzz holds 0.70 electrons, and the two across it 0.66 each on average. These counts move charge from anions to cations, so they compare only between sites with like neighbours, and to about 0.03 electron. In our tests an imbalance of under 0.2 electron followed the gradient poorly. In a few test crystals an s electron was worth about +3.6 mm/s of shift, and a p electron −0.4.", "The remaining notes are on the crystal's structure and ground state.", "The crystal's relaxation began in space group P-1 with 12 atoms in the primitive cell, and ended within 0.03 Å of the higher symmetry of space group C2/m."]}, "run_times": {"this_property": ["r²SCAN+rVV10 single point with electric field gradients (12 atoms, 120 k-points): 6 s on 16 vCPUs (AMD EPYC).", "r²SCAN+rVV10 single point (12 atoms, 120 k-points): 23 s on 16 vCPUs (Intel Xeon).", "Together these used 7.7 vCPU-minutes."]}}